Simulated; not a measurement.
{"film": "amorphous InGaZnO₄ (cooled at 3 K/ps)", "defect": "one added H", "method": "Plane-wave PAW DFT in VASP 6.6.1, with the potentials In_d, Ga_d_GW, Zn, O and H, at 450 eV, in a periodic amorphous cell of about 72 metal atoms, made self-consistent at the one k-point (¼, ¼, ¼). Each run begins with a rough one in PBEsol, which in a charged cell gives a BRMIX warning, as it starts from neutral atoms. Every run is a single point at a structure that r²SCAN relaxed in our DFT code, in a cell that a learned potential had quenched. A defect's structure is a minimum from a search about one site. It needn't be the lowest there, nor its charge the stable one. The cell has one defect for about 100 O, and a uniform background cancels any charge. Its O are matched to the perfect film's by the least movement, which also names any vacant site, and a distance from the defect is from the nearest of that site and its H. r²SCAN and LAK are meta-GGAs, and HSE06 is a screened hybrid. A shift is a core electron's binding energy, as XPS sees it, less its element's mean in the perfect cell. An initial-state shift has no hole, and is that of the depth of r²SCAN's 1s level, for the metals too. A shift with the hole comes from the cost in total energy of taking an electron from one atom's O 1s, In 3d, Ga 2p or Zn 2p shell and out of the cell, while the valence electrons relax, without spin, and the atoms and the other core electrons are held. That cost less the 1s level's depth is set against its mean over eight O, or two atoms of that metal, drawn at random from the perfect cell, and the difference is added to the initial-state shift. A defect's cell is aligned with the perfect one on the levels of the half of the atoms that lie furthest from the defect. The atoms described are any hydroxyl's O, the nearest metal to any H on metal and, where electrons are trapped, the nearby metal or pair of metals whose spheres gain most s electrons in r²SCAN. Beside an H, those must also match the metals that hold the electrons in our DFT code. If that leaves no O or no metal, the most changed one is added, which is that within 4 Å whose 1s level the defect moves most, up or down. In, Ga and Zn count as bonded to O within 2.65, 2.35 and 2.5 Å, and to H within 2.45, 2.2 and 2.25, and H to O within 1.3.", "film's_making": "The film is modelled by 8 cubic, periodic and stoichiometric cells of 168 atoms, with no surface and no hydrogen of their own. A learned potential cooled each from a melt, at 3 K/ps from 1,900 to 700 K, at no pressure. r²SCAN relaxed the cells to zero pressure, though a cube keeps a shear stress of about 1 GPa, and aged them: it put a vacancy (neutral, and +2) or a proton at each O, or a hydride beside each metal atom, relaxed, undid that and relaxed again, and kept any form that was over 0.04 eV lower with no O–O or metal–metal bond. A wider search can still find lower ones. A sputtered or ALD film isn't made so, and its structure may differ.", "known_errors": "An initial-state shift can have the wrong sign beside a defect: in our first 450 or so defects, r²SCAN's hole added 0.4 to 1.0 eV at a hydroxyl, and took 0.3 to 1.0 eV from a metal with trapped electrons, 0.2 ± 0.1 from a hydride's metal and 0.1 ± 0.2 from an O beside a vacancy. Beside a charged defect that was alone, with no free carriers, the shifts would be roughly 0.2 eV higher for each positive charge and lower for each negative one, which can be 100% of them, and that isn't added. The few drawn atoms leave the zero of the shifts with a hole unsure by about 0.04 eV, or 8% of a shift of 0.5 eV. In five defects' cells, a cutoff of 600 eV or four k-points moved r²SCAN's shifts by at most 0.01 eV, or 2% of their mean size. Between gases, such shifts were within about 5% of those of PySCF with all electrons, though each metal had only two or three gases. No larger cell was tried, and no second code has repeated a film.", "lab_check": "Against hydroxyls' measured O 1s shifts in eight crystalline hydroxides and oxyhydroxides, r²SCAN's were 14% (0.16 eV) off on average, mostly too small, which passes our bar of 25%. LAK's and HSE06's were 12% off. In amorphous InGaZnO₄, ZnGa₂O₄ and ZnAl₂O₄, seven separations of O 1s from a metal's line, less the same in that metal's own oxide, were 92% (0.23 eV) off in r²SCAN, which misses that bar, though the sources themselves scatter by 0.1 to 0.3 eV. The shifts of metal–metal bonds in GaSe and InSe had the right sign and were 33% too small, but are too few for a test. No shift at a vacancy or a hydride was checked.", "series": "XPS shifts: added H atoms in amorphous InGaZnO₄ (cooled at 3 K/ps)", "cell": {"name": "cell 7, site 75", "atoms_with_no_defect": "In24 Ga24 Zn24 O96", "side_Å": 12.9, "film's_density_g/cm³": 5.88}, "charge": "+1", "hydrogen_is": "a hydroxyl", "atoms_within_4_Å_of_the_defect_or_described_below,_by_their_numbers_in_this_cell,_xyz_in_Å": "H 168: 0.00 0.00 0.00; O 146: 0.38 -0.50 0.79; O 161: -0.46 0.85 -1.38; Zn 64: 1.12 1.09 1.78; Zn 66: 1.43 -1.97 -0.13; In 13: -1.36 -1.18 1.93; O 145: -2.29 -1.36 -0.06; Zn 58: -2.12 -0.12 -1.61; In 21: 1.39 0.78 -2.43; O 115: 2.34 -0.94 -1.53; O 84: 2.87 0.98 0.91; O 144: 0.18 -2.78 -1.52; O 75: -1.44 0.70 2.83; O 125: 0.39 2.90 1.61; Zn 69: -0.99 2.67 -1.99; O 132: -1.01 -3.24 1.43; Zn 50: 3.80 0.02 -0.47; In 20: -1.60 -3.44 -0.58; O 139: -1.99 -1.20 -3.23", "atoms": [{"line": "O 1s of atom 146", "is": "a hydroxyl's O", "neighbours_(and_how_many_O_each_metal_has)": "Zn at 2.01 Å (4 O), Zn at 2.03 Å (4 O), In at 2.19 Å (6 O); H at 1.004 Å", "from_the_defect_Å": 1.0, "in_the_perfect_film": "Zn at 1.94 Å (4 O), Zn at 1.95 Å (4 O), Zn at 2.01 Å (4 O), In at 2.11 Å (6 O)", "moved_from_there_Å": 0.66, "initial-state_shift_in_r²SCAN_eV": 0.73, "of_which_the_change_from_the_perfect_film_eV": 1.05, "shift_with_the_hole_eV": {"r²SCAN": 1.22, "LAK": 1.3, "HSE06": 1.21}}, {"line": "In 3d of atom 21", "is": "the most changed metal within 4 Å", "neighbours": "O at 2.03, 2.13, 2.16, 2.22 and 2.29 Å; nearest metal Zn at 3.07 Å", "from_the_defect_Å": 2.91, "in_the_perfect_film": "O at 2.01, 2.09, 2.17, 2.25 and 2.35 Å; nearest metal Zn at 3.06 Å", "moved_from_there_Å": 0.07, "initial-state_shift_in_r²SCAN_eV": 0.35, "of_which_the_change_from_the_perfect_film_eV": 0.21, "shift_with_the_hole_eV": {"r²SCAN": 0.26, "LAK": 0.26, "HSE06": 0.3}}], "other_atoms_within_4_Å": {"columns": "the atom (and its neighbours), its distance from the defect in Å, its initial-state shift in r²SCAN, and the change in that from the perfect film, in eV", "rows": ["O 161 (InZn2) 1.68 0.06 0.32", "Zn 64 (4 O) 2.37 -0.43 0.20", "Zn 66 (4 O) 2.44 0.18 0.21", "In 13 (6 O) 2.64 -0.41 0.20", "O 145 (In2GaZn) 2.66 0.12 -0.05", "Zn 58 (4 O) 2.67 0.24 0.10", "O 115 (In2Zn2) 2.95 -0.09 -0.01", "O 84 (GaZn2) 3.16 -0.69 0.04", "O 144 (In2Zn2) 3.17 0.31 -0.05", "O 75 (In3) 3.25 -0.38 0.05", "O 125 (GaZn2) 3.34 -0.27 0.03", "Zn 69 (4 O) 3.47 0.15 0.19", "O 132 (In2Ga) 3.69 -0.94 0.15", "Zn 50 (5 O, was 4 O) 3.83 -0.12 -0.04", "In 20 (6 O) 3.84 -0.07 0.02", "O 139 (InGaZn) 3.98 0.41 0.03"]}, "initial-state_shifts_in_r²SCAN_of_the_cell's_95_O_other_than_a_hydroxyl's": {"mean_change_from_the_perfect_film_of_the_9_within_4_Å_eV": 0.06, "greatest_eV": {"here": 0.96, "at_the_same_sites_in_the_perfect_film": 0.86}, "number_over_+0.8_eV": {"here": 2, "at_the_same_sites_in_the_perfect_film": 2}}, "rough_addition_to_the_shifts_beside_the_defect_if_it_were_alone,_with_no_background_or_free_carriers,_as_a_point_charge_in_the_film's_calculated_static_permittivity_eV": 0.2, "mean_seconds_for_one_hole_on_16_vCPUs,_with_the_last_two_starting_from_r²SCAN's_orbitals": {"the start in PBEsol": 268, "r²SCAN": 619, "LAK": 683, "HSE06": 2803}, "run_times": ["r²SCAN ground state, with core levels and field gradients, in VASP, 2 runs (168 to 169 atoms): 714 to 1,044 s each on 16 vCPUs (AMD EPYC, Intel Xeon).", "single points with a core hole in r²SCAN, then LAK, then HSE06, in VASP, 2 runs (169 atoms): 3,379 to 5,370 s each on 16 vCPUs (Intel Xeon).", "LAK ground state, with core levels and field gradients, in VASP (169 atoms): 855 s on 16 vCPUs (Intel Xeon).", "HSE06 ground state, with core levels and field gradients, in VASP (169 atoms): 3,895 s on 16 vCPUs (AMD EPYC)."]}